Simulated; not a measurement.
{"formula": "CsNiPuS3", "space_group": "Cmcm", "property": "magnetic ground state among collinear orders", "method": {"name": "r²SCAN+rVV10", "program": "dft", "known_error": "On compounds of Ce, Yb and the actinides in our tests, it told rightly whether a magnet has a net moment or is an antiferromagnet in 29 of 41, and gave moments to 30 of 43 that have no magnetic order."}, "notes": ["The moments are spins alone, and a site's is that within a sphere whose radius is about 0.4 of its atom's shortest bond.", "A label such as S1 counts that element's sites, in the structure's order.", "The values with spin–orbit coupling rest on a further run, with no atom moved and the spins started along c. All the others leave it out. A small change in an actinide's spin doesn't show that the coupling matters little.", "A partly filled 5f shell has several states in r²SCAN, and a calculation can end in one that is up to 0.1 eV per atom above the lowest, with another gap and another ranking of the magnetic orders.", "The moments on plutonium are the spins alone, without the orbital moment, which opposes the spin and is usually as large or larger. The real moments on plutonium, and their order, may be quite different, or they may vanish. With five 5f electrons plutonium's real moment is about 1 μB at most, and with six it is zero, so a larger spin here doesn't mean a larger real moment.", "r²SCAN puts the filled 5f levels of plutonium too high and the empty ones too low, so the real gap may be much wider than r²SCAN's."], "caution": "Some of these results are doubtful; see the notes after them.", "structure": {"cell": {"a": 3.964, "b": 14.974, "c": 10.331}, "sites": [["Cs", "4c", 0, 0.2631, 0.25], ["Ni", "4c", 0, 0.5367, 0.25], ["Pu", "4a", 0, 0, 0], ["S", "4c", 0, 0.956, 0.25], ["S", "8f", 0, 0.3848, 0.563]], "relaxed_in": "r²SCAN+rVV10", "starting_structure": "a calculated one from the Open Quantum Materials Database"}, "values": {"magnetic_order": "ferrimagnetic", "kind_of_order_is_decided_in_this_method": false, "net_moment_μB_per_formula_unit": 3.0, "magnetisation_T": 0.23, "site_moments_μB": {"Ni": -1.02, "Pu": 4.2, "S1": -0.14, "S2": -0.12}, "with_spin_orbit": {"sizes_of_spin_moments_μB": {"Ni": 1.02, "Pu": 4.01}, "net_spin_moment_μB_per_formula_unit": 2.85}, "without_it_on_the_same_k_points": {"sizes_of_spin_moments_μB": {"Ni": 1.02, "Pu": 4.2}, "net_spin_moment_μB_per_formula_unit": 3.0}, "list_of_orders": [{"order": "spins opposed in all of the Ni–Pu pairs at 3.30 Å, none of the Pu–Pu pairs at 5.17 Å, none of the Ni–Ni pairs at 5.28 Å and none of the Ni–Pu pairs at 7.40 Å", "energy_meV_per_magnetic_atom": -0.2}, {"order": "the ground state's order (spins opposed in all of the Ni–Pu pairs at 3.30 Å, none of the Pu–Pu pairs at 5.17 Å, none of the Ni–Ni pairs at 5.28 Å and all of the Ni–Pu pairs at 7.40 Å)", "energy_meV_per_magnetic_atom": 0}, {"order": "spins opposed in half of the Ni–Pu pairs at 3.30 Å, all of the Pu–Pu pairs at 5.17 Å, none of the Ni–Ni pairs at 5.28 Å and half of the Ni–Pu pairs at 7.40 Å", "energy_meV_per_magnetic_atom": 62}]}, "ground_state": {"method": "r²SCAN+rVV10", "program": "dft", "energy_above_hull_meV_per_atom": 0}, "notes_on_the_results": {"notes": ["By their coarse meshes of k-points, the list's energies can be several meV off.", "The magnetic order is undecided, since the lowest states are too close to rank with confidence. One of them has opposed spins and no net moment, and the values are for another. Spins are opposed in all of the Ni–Pu pairs at 3.30 Å and in none of the Ni–Ni pairs at 3.96 Å. The pairs that S bridges at over 140° are Pu–S–Pu at 5.17 Å (151°), all parallel.", "No state is clearly lower than this one, of those found from 12 collinear starts. The list's distances and energies, per Ni or Pu atom, are from rougher runs with fewer k-points, on the structure relaxed from parallel spins. With the two compared states relaxed and with the full k-points, the lowest of them lies 0.2 meV per Ni or Pu atom below this state, which is too little to count. Some spins of a parallel start turned over by themselves, so there is no relaxed parallel state to compare with. The list leaves out further states, from +69 up."]}}